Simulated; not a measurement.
{"formula": "Cu3AsS4", "space_group": "Pmn2_1", "property": "point defect", "of": {"defect": "Mo on As's site"}, "method": {"name": "HSE06 supercell at one k-point, with the atoms held where r²SCAN left them after a search in PBEsol, and corrected for its size", "program": "VASP 6.6.1, with our DFT code for the band gap and the permittivities, our DFT code for the step to the valence-band top, and pydefect 0.10.1 for the correction", "known_error": "Twenty donors' levels were 0.13 eV from measured ones on average, but the eight deeper than 0.1 eV were 0.3 off and the worst 1.2. Any check of this hybrid's levels against measurement, here or in the notes, used r²SCAN's step from the supercell's highest filled level to the valence-band top. None was repeated with the hybrid's own step, which is used here. That step is calculated in our DFT code, and is taken to be the same in VASP."}, "notes": ["Charges from +1 to −1 were calculated, in a supercell of 64 atoms whose images lie 11.5 Å apart. There, at one mean-value k-point, away from Γ, VASP relaxed eight defect structures with PBEsol, and then, with r²SCAN, the best at each charge that the defect held. A relaxation stops, often at its first step in the second functional, once it is predicted to gain under 4 meV more in the first or 8 meV in the second, and that gain is counted. One that runs out of steps may have up to 50 meV left. The size correction (after Kumagai and Oba) uses a static permittivity of 13.2 to 14.4 by axis, from our DFT code's perturbation theory with r²SCAN. That functional gives this crystal a direct gap of only 0.16 eV, so the permittivity is a rough one, from a coarse k-mesh that avoids the points of high symmetry.", "Only the nearest neighbours are listed, so longer bonds may be left out.", "The remaining notes are on the crystal's structure and ground state.", "r²SCAN puts Cu's and Ag's filled d levels too high, so such a compound's gap is typically 0.6 to 1.1 eV too narrow, and can close."], "caution": "Some of these results are doubtful; see the notes after them.", "values": {"host_band_gap_eV": 0.94, "stable_charges": [1, 0], "transition_levels": [{"charges": "+1/0", "above_valence_band_eV": 0.66, "below_conduction_band_eV": 0.28}]}, "structure": {"cell": {"a": 7.373, "b": 6.407, "c": 6.127}, "sites": [["Cu", "2a", 0, 0.1595, 0], ["Cu", "4b", 0.2494, 0.3285, 0.5047], ["As", "2a", 0, 0.83, 0.498], ["S", "2a", 0, 0.1575, 0.3719], ["S", "2a", 0, 0.8268, 0.8646], ["S", "4b", 0.2489, 0.6626, 0.3747]], "relaxed_in": "r²SCAN", "starting_structure": "a measured one from the Crystallography Open Database"}, "ground_state": {"method": "r²SCAN", "program": "our DFT code", "energy_above_hull_meV_per_atom": 24, "magnetic_order": "none"}, "notes_on_the_results": {"notes": ["VASP then ran HSE06 on two of the defect's structures and on the perfect cell, with the atoms held. Those are the states that were stable in r²SCAN or might become so, and the hybrid hasn't tested any other charge. The valence-band top is the perfect cell's highest level, moved by HSE06's own step from its k-point to the true top, and the gap of 0.9 eV is HSE06's by our DFT code. The step from the perfect cell's highest filled level to the valence-band top is 0.22 eV, by two HSE06 runs in our DFT code on r²SCAN's structures: the perfect supercell at its one k-point, and the crystal's own cell on a k-mesh. Having only one k-point shifts that level, usually downwards through the exact exchange, and counting the step from it cancels that error.", "As the Fermi level rises through the gap, the defect's charge goes from +1 to 0. (+1/0) lies 0.66 eV above the valence-band top and 0.28 eV below the conduction-band bottom. No negative state was found to be stable in the gap.", "Counting from the valence-band top, the study from r²SCAN's energies, in the same gap, has (+1/0) not settled.", "At a charge of +1, it has 4 S at 2.24 Å, where As had 4 S at 2.25 Å. At a charge of 0, with one unpaired electron and 87% of the atoms' spin on one Mo, it has 4 S at 2.22 Å, where As had 4 S at 2.25 Å.", "At a charge of 0, HSE06 leaves a force of 1.1 eV/Å, net of any in the perfect cell, on an atom, so that state might gain up to some tenths of an eV by relaxing.", "Where Mo has a partly filled d or f shell, its levels are less sure, since its structures and spins are r²SCAN's, and a hybrid too can misplace such a shell. Not every starting structure settled in the search for a distortion that traps an electron at a charge of +1, so a lower state at a charge of 0 may have been missed.", "Another form of this crystal is 2 meV per atom lower, so this one may be unstable to a distortion that this supercell can't hold."]}, "run_times": {"this_property": ["Our DFT code, r²SCAN single point (16 atoms, 36 k-points): 14 s on 4 vCPUs (AMD EPYC).", "Our DFT code, HSE06 single point with band energies, 2 runs (16 atoms, 54 k-points): 2.5 min (bands at 2 k-points) and 2.8 min (bands at 4 k-points) on 16 vCPUs (AMD EPYC).", "Our DFT code, HSE06 single point (16 atoms, 54 k-points): 87 s on 16 vCPUs (AMD EPYC).", "Our DFT code, r²SCAN single point with band energies (16 atoms, 64 k-points, bands at 4 k-points): 14 s on 4 vCPUs (AMD EPYC).", "Our DFT code, r²SCAN DFPT permittivity and Born charges with their ground state (16 atoms, 36 k-points): 4.2 min on 16 vCPUs (AMD EPYC).", "Our DFT code, r²SCAN DFPT Γ-point phonons with their ground state (16 atoms, 36 k-points): 45 min on 16 vCPUs (AMD EPYC).", "pydefect, finite-size charge corrections, 9 runs: 2 to 3 s each on 4 vCPUs, summing to 22 s.", "Our DFT code, HSE06 single point of the perfect supercell for the step to the valence-band top (64 atoms, 1 k-point): 32 s on 16 vCPUs (Intel Xeon).", "Our DFT code, HSE06 single point with band edges for the step to the valence-band top (16 atoms, 64 k-points): 49 s on 16 vCPUs (Intel Xeon).", "Its runs, timed or not, include those on the perfect crystal, and the semilocal search for the defect's structures."]}}